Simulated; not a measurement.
{"formula": "Li5SbO5", "space_group": "C2/m", "property": "band gap under pressure", "method": {"name": "r²SCAN, from cells of slightly less and more volume with the shape and atoms relaxed, at 0 K", "program": "dft", "known_error": "In our tests of r²SCAN on nine mostly stiff crystals without moments, the gap's dE/d ln V was on average 1.0 eV from the measured one and its dE/dP 7 meV per GPa, though a soft crystal's error per GPa can be many times that."}, "notes": ["The slopes leave out spin–orbit coupling, which can change them.", "The remaining notes are on the crystal's structure and ground state.", "The gap in r²SCAN is typically 20 to 30% too narrow, by our tests."], "structure": {"cell": {"a": 9.676, "b": 4.006, "c": 5.794, "beta": 108.88}, "sites": [["Li", "2a", 0, 0, 0], ["Li", "4i", 0.2867, 0, 0.1555], ["Li", "4i", 0.3108, 0, 0.6401], ["Sb", "2c", 0, 0, 0.5], ["O", "2d", 0, 0.5, 0.5], ["O", "4i", 0.1446, 0, 0.3264], ["O", "4i", 0.1571, 0, 0.8174]], "relaxed_in": "r²SCAN", "starting_structure": "a measured one from the Crystallography Open Database"}, "values": {"gap_slope_with_pressure_meV_per_GPa": 48.7, "gap_slope_with_log_volume_eV": -4.96, "least_direct_gap_slope_with_log_volume_eV": -6.1, "hydrostatic_bulk_modulus_GPa": 102}, "ground_state": {"method": "r²SCAN", "program": "dft", "energy_above_hull_meV_per_atom": 0, "band_gap_eV": 3.91, "band_gap_with_spin_orbit_eV": 3.91, "magnetic_order": "none"}, "notes_on_the_results": {"notes": ["With 2% less and more volume (steps of 0.02 in ln V), and the shape and atoms relaxed, the pressure changes by +2.12 and −1.95 GPa, which is a bulk modulus of 102 GPa. Each 1% of volume changes a by 0.42%, b by 0.25% and c by 0.35%, and the angles too.", "The r²SCAN gap changes by +99 meV when squeezed and by −100 meV when stretched, so dE/d ln V is −4.96 eV and dE/dP is 48.7 meV per GPa.", "The least direct gap changes by +123 meV when squeezed and by −121 meV when stretched, so its dE/d ln V is −6.10 eV and its dE/dP is 59.9 meV per GPa."]}, "run_times": {"this_property": ["r²SCAN relaxation in a fixed cell, 7 runs (11 atoms, 392 k-points): from 7 s (1 step) to 18 s (4 steps) on 16 vCPUs (AMD EPYC), summing to 81 s.", "r²SCAN single point with band energies, 3 runs (11 atoms, 100 k-points, bands at 86 k-points): 8 to 9 s each on 4 vCPUs (AMD EPYC), summing to 26 s.", "Together these used 23 vCPU-minutes."]}}